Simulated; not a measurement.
{"formula": "K7BaY2B15O30", "space_group": "R32", "property": "refractive index and optical absorption", "method": {"name": "r²SCAN by independent particles, moved to HSE06's gap, without excitons, local fields, phonons or spin–orbit coupling", "program": "dft", "known_error": "In our tests on 54 crystals with direct gaps over 1.2 eV, it missed the refractive index measured below the gap by 3% on average, while Abbe numbers were about a quarter too high, and absorption near the edge was often only half the measured."}, "notes": ["The onsets share the error of HSE06's gap. In our tests on 19 crystals other than halides to which it gave over 6 eV, HSE06 missed the measured gap, mostly an edge of absorption, by 0.65 eV on average, and was usually too narrow.", "The remaining notes are on the crystal's structure and ground state.", "The gap in r²SCAN is typically 20 to 30% too narrow, by our tests."], "structure": {"cell": {"a": 13.005, "c": 15.849}, "sites": [["K", "3a", 0, 0, 0], ["K", "9d", 0.4888, 0, 0], ["K", "9e", 0.4656, 0, 0.5], ["Ba", "3b", 0, 0, 0.5], ["Y", "6c", 0, 0, 0.2685], ["B", "9d", 0.7484, 0, 0], ["B", "18f", 0.0795, 0.544, 0.2874], ["B", "18f", 0.1006, 0.8711, 0.1297], ["O", "18f", 0.005, 0.8167, 0.0756], ["O", "18f", 0.0082, 0.4746, 0.2203], ["O", "18f", 0.0364, 0.5974, 0.3406], ["O", "18f", 0.0367, 0.1455, 0.6314], ["O", "18f", 0.0639, 0.1671, 0.1955]], "relaxed_in": "r²SCAN", "starting_structure": "a measured one from the Crystallography Open Database"}, "values": {"refractive_index_at_long_wavelengths": 1.54, "electronic_permittivity": 2.37, "refractive_index_at_589_nm": 1.55, "refractive_index_at_589_nm_by_polarisation": {"across c": 1.55, "along c": 1.56}, "birefringence_at_long_wavelengths": 0.007, "birefringence_at_589_nm": 0.008, "abbe_number": 70, "onset_of_direct_absorption_at_1_per_μm_eV": 6.87, "onset_above_band_gap_eV": 0.69, "onset_of_direct_absorption_at_10_per_μm_eV": 7.82, "direct_absorption_at_589_nm_per_μm": 0, "efficiency_of_an_ideal_solar_cell_0.5_μm_thick_by_direct_absorption_percent": 0.0}, "ground_state": {"method": "r²SCAN", "program": "dft", "energy_above_hull_meV_per_atom": 4, "magnetic_order": "none"}, "notes_on_the_results": {"notes": ["Every transition is moved up by 1.17 eV, which makes the least direct gap 6.21 eV, as in HSE06. The band gap in HSE06 is 6.18 eV, and without phonons nothing is absorbed between the two.", "The transition across r²SCAN's least direct gap, at Γ, is weak: its Kane energy 2|p|²/m is 0.04 eV, as a mean over polarisations (0.05 across c and 0.00 along c). That is summed over the 2 transitions within about 0.03 eV of the lowest. The first transition at that point whose mean Kane energy is 1 eV or more lies 1.64 eV higher.", "Direct absorption that is under 1 per μm, but can still matter in a thick piece, begins at the least direct gap of 6.21 eV.", "Some polarisation reaches 1 per μm at 6.75 eV, and at 6.95 eV all of them do, a spread of 0.20 eV. By axis, it is first reached at 6.95 eV across c and 6.75 eV along c.", "Up to 13 eV, the mean ε₂, smoothed by 0.1 eV, has peaks of 1.6 at 8.8 eV and 2.3 at 11.3 eV."]}, "run_times": {"this_property": ["HSE06 single point (55 atoms, 2×2×2 k-mesh): 24 s on 16 vCPUs (AMD EPYC).", "r²SCAN single point with independent-particle optics (55 atoms, 3×3×3 k-mesh, 340 bands, k·p interpolation between the k-points): 43 s on 16 vCPUs (AMD EPYC).", "r²SCAN single point with independent-particle optics (55 atoms, 3×3×3 k-mesh, 1 k-point for the optics, 118 empty bands): 34 s on 16 vCPUs (AMD EPYC).", "Together these used 27 vCPU-minutes."]}}